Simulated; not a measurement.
{"formula": "Ta2Al", "space_group": "P4_2/mnm", "property": "relaxed structure and ground state", "method": {"name": "HSEsol", "program": "dft", "in_general": "The crystal is relaxed with density functional theory in a plane-wave PAW code, using HSEsol, a hybrid of PBEsol with a quarter of exact exchange at short range, with spin. DFT starts from a learned potential's guess (PET-MAD or PET-OMat) where that lies near the starting structure, and from the starting structure too where the guess goes far. A few collinear magnetic orders are tried wherever a moment survives, and the relaxation keeps the starting symmetry unless such an order lowers it. All this is at 0 K, for perfectly ordered crystals, without zero-point energy, spin–orbit coupling, a Hubbard U or long-range dispersion forces. Here r²SCAN relaxes each crystal first and searches its magnetic orders. HSEsol then relaxes it again on a coarser k-mesh, and its energy is corrected to the usual mesh by the change that r²SCAN shows between the two. In HSE06, where we tested it, that leaves an error of about 2 meV per atom in an insulator, and up to 20 in a metal. Where both functionals give a crystal no moments and a gap of over 0.15 eV, and r²SCAN shows that the coarser mesh displaces its structure, that is corrected in the same way.", "caveats": ["HSEsol keeps HSE06's screening length, which HSE06's authors chose partly by its agreement with 13 solids' measured band gaps."]}, "notes": ["HSEsol began from r²SCAN's result, and ran on a coarser k-mesh. Its energy is corrected to the usual mesh by the change that r²SCAN shows between the two, which in a metal leaves it uncertain by 5 to 20 meV per atom."], "values": {"volume_Å3_per_atom": 16.67, "density_g_per_cm3": 12.91, "formation_energy_eV_per_atom": -0.321, "band_gap_eV": 0.0, "magnetic_order": "none"}, "structure": {"cell": {"a": 9.854, "c": 5.151}, "sites": [["Ta", "4f", 0.3982, 0.3982, 0], ["Ta", "8i", 0.1289, 0.4647, 0], ["Ta", "8j", 0.1817, 0.1817, 0.252], ["Al", "2a", 0, 0, 0], ["Al", "8i", 0.066, 0.7369, 0]], "relaxed_in": "HSEsol", "starting_structure": "a calculated one from the Materials Project", "before_relaxation": {"space_group": "P4_2/mnm", "cell": {"a": 9.905, "c": 5.195}, "sites": [["Ta", "4f", 0.398, 0.398, 0], ["Ta", "8i", 0.1292, 0.4642, 0], ["Ta", "8j", 0.1814, 0.1814, 0.2518], ["Al", "2a", 0, 0, 0], ["Al", "8i", 0.0664, 0.7376, 0]]}}, "notes_on_the_results": {"notes": ["Relaxed Ta₂Al: space group P4_2/mnm, 30 atoms in the primitive cell, 16.67 Å³ per atom, 12.91 g/cm³", "Neighbours: Ta1 has 9 Ta at 2.73 to 3.29 Å and 6 Al (2 at 2.94 and 4 at 3.05 Å). Ta2 has 10 Ta (2 at 2.63 to 2.73 and 8 at 3.11 to 3.18 Å) and 4 Al (1 at 2.75, 1 at 2.76 and 2 at 2.80 Å). Ta3 has 9 Ta (2 at 2.55 to 2.60 and 7 at 3.11 to 3.29 Å) and 5 Al (3 at 2.85 and 2 at 2.88 Å). Al1 has 4 Al at 2.67 Å and 8 Ta (4 at 2.85 and 4 at 2.94 Å) [icosahedron]. Al2 has 2 Al at 2.67 and 2.75 Å and 10 Ta at 2.75 to 3.05 Å [icosahedron].", "Formation energy: −0.321 eV per atom, from bcc Ta (space group Im-3m) and fcc Al (space group Fm-3m).", "Magnetism: no moments. No lower state with moments came from a search in r²SCAN, or from a start with high spins in HSEsol.", "r²SCAN had relaxed the crystal to 16.96 Å³ per atom.", "Band gap (HSEsol): none, so it is a metal."]}, "run_times": {"this_calculation": ["The learned potential PET-MAD, first guess at the structure, which DFT may not use (30 atoms): 12 s on 4 vCPUs (Intel Xeon).", "r²SCAN single point, 3 runs (30 atoms): from 25 s (24 k-points, spin-polarised) to 32 s (72 k-points, light settings) on 4 vCPUs, summing to 85 s.", "r²SCAN single point, 11 runs: from 9 s (30 atoms, 72 k-points, spin-polarised, light settings) to 3.3 min (60 atoms, 36 k-points, spin-polarised, light settings) on 16 vCPUs, summing to 5.9 min.", "r²SCAN relaxation (30 atoms, 72 k-points, 5 steps): 11 s on 16 vCPUs (AMD EPYC).", "HSEsol single point, 3 runs (30 atoms, 45 k-points): from 2.4 min to 4.7 min (spin-polarised) on 32 vCPUs (AMD EPYC), summing to 11 min.", "HSEsol relaxation (30 atoms, 45 k-points, 6 steps): 10 min on 32 vCPUs (AMD EPYC).", "Together these used 13 vCPU-hours."]}}